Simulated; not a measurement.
{"formula": "Ba2Sn3S8", "space_group": "C2/m", "property": "band gap", "method": {"name": "HSE06, without phonons or spin–orbit coupling, but for the values that name the coupling", "program": "dft", "known_error": "In our tests on 150 semiconductors to which it gave 1 to 4 eV, HSE06 missed the measured gap by 0.3 eV on average, and was up to about 1 eV too narrow in ionic ones."}, "notes": ["HSE06's band edges were sought on its k-mesh, at points where the ground state's bands lie at or near their edges, and where its own levels pointed to a narrower gap. So a place that symmetry doesn't fix is usually taken from those bands, and is only rough.", "The change that spin–orbit coupling makes to the gap is from HSE06 made self-consistent with it.", "Coordinates of k are in the reciprocal axes of the conventional cell."], "values": {"band_gap_eV": 1.95, "gap_type": "indirect", "valence_top_at": "near k = (0.19, 0.47, 0.1)", "conduction_bottom_at": "Γ", "least_direct_gap_eV": 2.15, "least_direct_gap_at": "zone-boundary point k = (1, 0, −0.5)", "band_gap_with_spin_orbit_eV": 1.95, "least_direct_gap_with_spin_orbit_eV": 2.15}, "structure": {"cell": {"a": 14.926, "b": 7.628, "c": 6.589, "beta": 108.4}, "sites": [["Ba", "4i", 0.2679, 0, 0.8303], ["Sn", "2a", 0, 0, 0], ["Sn", "4h", 0, 0.2596, 0.5], ["S", "4i", 0.1004, 0, 0.4006], ["S", "4i", 0.386, 0, 0.5208], ["S", "8j", 0.0977, 0.2309, 0.8912]], "relaxed_in": "r²SCAN+rVV10", "starting_structure": "a calculated one from the Alexandria database"}, "ground_state": {"method": "r²SCAN+rVV10", "program": "dft", "energy_above_hull_meV_per_atom": 75, "band_gap_eV": 1.37, "band_gap_with_spin_orbit_eV": 1.37, "magnetic_order": "none"}, "run_times": {"this_property": ["HSE06 single point with band energies, 2 runs (13 atoms): 17 s (12 k-points, bands at 1 k-point) and 30 s (48 k-points, bands at 3 k-points) on 16 vCPUs (AMD EPYC).", "HSE06+SOC single point with band energies (13 atoms, 12 k-points, bands at 1 k-point): 1.9 min on 16 vCPUs (AMD EPYC).", "Together these used 43 vCPU-minutes."]}}